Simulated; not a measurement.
{"formula": "LiAgNpBr6", "space_group": "P-31c", "property": "electric field gradients and quadrupole couplings", "method": {"name": "r²SCAN+U (U = 1 eV on Np)", "program": "dft", "known_error": "In our tests on 74 crystals, none a known magnet or with a U, 83 quadrupole couplings lay typically 10% from the measured ones, but small ones can be far off, and in four salts with nearly degenerate d orbitals Fe's Mössbauer splittings were mostly 1.6 to 3 times too large."}, "notes": ["The gradients are for atoms at rest. Vzz is the tensor's principal value of largest size. A coupling is the size of eQVzz/h, for the isotope's tabulated quadrupole moment Q (Stone, IAEA, INDC(NDS)-0833, 2021).", "Spin–orbit coupling is left out, which can move the gradients at and beside Np. In our tests it moved some heavy elements' by next to nothing, and Bi's in Bi₂Se₃ by over half.", "The gradients are those of the magnetic state, whose order, uneven filling of the orbitals or slight distortion can give a site a gradient or an asymmetry that the structure's symmetry forbids. Where it makes a site's atoms differ, the largest is given. An NQR line leaves out the hyperfine field of that order, which would split it.", "The remaining notes are on the crystal's structure and ground state.", "The ground state's moments on neptunium are the spins alone, without the orbital moments that spin–orbit coupling brings. The real moments on neptunium, and their order, may be quite different, or they may vanish.", "r²SCAN+U can choose the wrong magnetic order, or give one to a crystal that really has none."], "caution": "Some of these results are doubtful; see the notes after them.", "structure": {"cell": {"a": 6.928, "c": 12.805}, "sites": [["Li", "2c", "1/3", "2/3", 0.25], ["Ag", "2b", 0, 0, 0], ["Np", "2d", "2/3", "1/3", 0.25], ["Br", "12i", 0.0022, 0.3454, 0.1268]], "relaxed_in": "r²SCAN+U (U = 1 eV on Np)", "starting_structure": "a calculated one from the Alexandria database"}, "values": {"sites": {"Li": {"Vzz_1e21_V_per_m2": -0.007, "asymmetry": 0.0, "isotope": "7Li", "quadrupole_coupling_size_MHz": 0.007, "highest_NQR_line_MHz": 0.0035}, "Ag": {"Vzz_1e21_V_per_m2": -0.57, "asymmetry": 0.0}, "Np": {"Vzz_1e21_V_per_m2": null}, "Br": {"Vzz_1e21_V_per_m2": 13.7, "asymmetry": 0.91, "Vzz_axis": "at 70° to its shortest bond (to Li)", "isotope": "79Br", "quadrupole_coupling_size_MHz": 102, "highest_NQR_line_MHz": 57.6}}}, "ground_state": {"method": "r²SCAN+U", "program": "dft", "energy_above_hull_meV_per_atom": 7, "magnetic_order": "ferromagnetic", "kind_of_order_is_decided_in_this_method": false}, "notes_on_the_results": {"notes": ["In 10²¹ V/m², Vzz comes out as +1.9 (asymmetry 0.00) at Np. That isn't given as a value, since the f shell may be partly filled, and this calculation can't be relied on for which of its orbitals are filled.", "By Löwdin's projections, Br's p orbital along the axis of Vzz holds 1.71 electrons, and the two across it 1.84 each on average. These counts move charge from anions to cations, so they compare only between sites with like neighbours, and to about 0.03 electron. In our tests an imbalance of under 0.2 electron followed the gradient poorly.", "Where the asymmetry is near 1, Vzz's sign and axis say little.", "The remaining notes are on the crystal's structure and ground state.", "The magnetic order is undecided, since the lowest states are too close to rank with confidence.", "The gap depends on the order: in r²SCAN+U and on the same k-points, another state, with opposed spins and no net moment, has a gap that is 0.07 eV wider.", "The electrons with a U may settle in several states, and this is the lowest that a search found in this cell."]}, "run_times": {"this_property": ["r²SCAN+U single point with electric field gradients (18 atoms, 96 k-points, spin-polarised): 41 s on 16 vCPUs (Intel Xeon).", "r²SCAN+U single point (18 atoms, 96 k-points, spin-polarised): 32 s on 16 vCPUs (Intel Xeon).", "Together these used 19 vCPU-minutes."]}}